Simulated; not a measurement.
{"formula": "GaSb3Se6", "space_group": "Cmc2_1", "property": "electric field gradients and quadrupole couplings", "method": {"name": "r²SCAN+rVV10", "program": "dft", "known_error": "In our tests on 74 crystals, 83 quadrupole couplings of various elements lay typically 10% from the measured ones, and within 25% four times in five, though small ones can be far off."}, "notes": ["The gradients are for atoms at rest. Vzz is the tensor's principal value of largest size. A coupling is the size of eQVzz/h, for the isotope's tabulated quadrupole moment Q (Stone, IAEA, INDC(NDS)-0833, 2021). A site's number counts its element's sites in the structure's order.", "Spin–orbit coupling is left out, which can move the gradients at and beside Sb. In our tests it moved some heavy elements' by next to nothing, and Bi's in Bi₂Se₃ by over half.", "The remaining notes are on the crystal's structure and ground state.", "Without spin–orbit coupling, a narrow gap in r²SCAN+rVV10 of a compound of Sb, Te, Hg or Tl can be too wide as well as too narrow."], "caution": "Some of these results are doubtful; see the notes after them.", "values": {"sites": {"Ga": {"Vzz_1e21_V_per_m2": 3.07, "asymmetry": 0.22, "isotope": "69Ga", "quadrupole_coupling_size_MHz": 12.7, "highest_NQR_line_MHz": 6.41}, "Sb1": {"Vzz_1e21_V_per_m2": -9.59, "asymmetry": 0.17, "Vzz_axis": "at 55° to its shortest bond (to Se)", "isotope": "121Sb", "quadrupole_coupling_size_MHz": 126, "highest_NQR_line_MHz": 37.6}, "Sb2": {"Vzz_1e21_V_per_m2": -17.3, "asymmetry": 0.78, "Vzz_axis": "at 38° to its shortest bond (to Se)", "isotope": "121Sb", "quadrupole_coupling_size_MHz": 227, "highest_NQR_line_MHz": 62.3}, "Se1": {"Vzz_1e21_V_per_m2": -5.6, "asymmetry": 0.87}, "Se2": {"Vzz_1e21_V_per_m2": -29.3, "asymmetry": 0.74}, "Se3": {"Vzz_1e21_V_per_m2": -27.7, "asymmetry": 0.91}, "Se4": {"Vzz_1e21_V_per_m2": 21.2, "asymmetry": 1.0}}}, "structure": {"cell": {"a": 11.62, "b": 14.452, "c": 6.883}, "sites": [["Ga", "4a", 0, 0.2196, 0], ["Sb", "4a", 0, 0.3778, 0.4653], ["Sb", "8b", 0.183, 0.1179, 0.3531], ["Se", "4a", 0, 0.0589, 0.1141], ["Se", "4a", 0, 0.2196, 0.6533], ["Se", "8b", 0.1601, 0.4689, 0.6633], ["Se", "8b", 0.171, 0.2765, 0.1615]], "relaxed_in": "r²SCAN+rVV10", "starting_structure": "a calculated one from the Alexandria database"}, "ground_state": {"method": "r²SCAN+rVV10", "program": "dft", "energy_above_hull_meV_per_atom": 91, "magnetic_order": "none"}, "notes_on_the_results": {"notes": ["By Löwdin's projections, Sb1's p orbital along the axis of Vzz holds 0.90 electrons, and the two across it 0.78 each on average; Sb2's p orbital along the axis of Vzz holds 0.92 electrons, and the two across it 0.78 each on average. These counts move charge from anions to cations, so they compare only between sites with like neighbours, and to about 0.03 electron. In our tests an imbalance of under 0.2 electron followed the gradient poorly.", "Where the asymmetry is near 1, Vzz's sign and axis say little."]}, "run_times": {"this_property": ["r²SCAN+rVV10 single point with electric field gradients (20 atoms, 64 k-points): 31 s on 16 vCPUs (Intel Xeon).", "r²SCAN+rVV10 single point (20 atoms, 64 k-points): 51 s on 16 vCPUs (Intel Xeon).", "Together these used 22 vCPU-minutes."]}}